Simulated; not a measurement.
{"material": "monolayer PtS₂ on Pb(111)", "family": "contacts to monolayer semiconductors", "design": {"channel": "PtS2", "contact": "Pb", "face": null}, "system": "monolayer PtS₂ on Pb(111)", "channel": "PtS₂", "contact": "Pb", "contact_structure": "fcc", "contact_face": "(111)", "method": "One unstrained sheet on a slab of the contact, relaxed in r²SCAN+rVV10 by our DFT code, with 0.1 eV of Gaussian smearing, from a structure that the learned potential PET-MAD had chosen and relaxed. The free sheet's HSE06 band edges, with spin–orbit shifts from r²SCAN in VASP, are placed by the electrostatic potential at the sheet's innermost atoms. The values are the cells' weighted mean.", "check_against_measurements": {"summary": "Against published spectra of 18 monolayers on clean conductors (such as those of Bruix et al.), hole barriers were 0.20 eV off (root mean square, and 0.64 at worst), and the change from one channel to another 0.13 eV off, while three monolayer transistors' electron barriers (Xing et al. and Liu et al.) were 0.16 to 0.63 eV under the calculated ones. The change from one contact to another is much less sure: in those spectra it was 0.23 eV off, no better than predicting no change (0.20), and in devices, mostly of thicker flakes that were calculated as one sheet, it was 0.34 eV off against 0.42, a gain that rests on one laboratory's series, with only 5 of 14 large calculated changes measured at half their size or more. One more measured contact gave no result, as its relaxation didn't settle. A later comparison, with one spectrum each of MoSSe, WSSe, PtTe₂, phosphorene, arsenene and PbI₂ (such as that of Sakano et al.), was worse: their hole barriers were 0.38 eV off (0.73 for phosphorene), and a change of channel 0.41 eV, against 0.73 for predicting none. Beyond those, only the dichalcogenides of Mo and W, PtSe₂, InSe and GaSe were compared. The other properties, the metallic compounds and most of the other contacts weren't.", "properties": {"electron barrier": {"bar": "missed, with an error of 0.23 eV in a change of contact in spectra, against 0.20 for predicting no change, though it met the bar in devices and, over all the spectra, for a change of channel", "least_change_taken_as_resolved": "0.45 eV"}, "hole barrier": {"bar": "missed, with an error of 0.23 eV in a change of contact in spectra, against 0.20 for predicting no change, though it met the bar in devices and, over all the spectra, for a change of channel", "least_change_taken_as_resolved": "0.45 eV"}}, "failed": {"a barrier's change between two contacts, against spectra": "an error in a change of 0.23 eV, against a bar of 0.40 and 0.20 for predicting no change, though it beat that against devices"}}, "limits": "This is an ideal, clean and static contact to an undoped sheet, unlike a metal that is evaporated straight onto one. The free sheet's edges are moved rigidly, which leaves out the contact's screening of the gap and the mixing of their states. Barriers read from transistors can be far lower. Only pure Fe, Co and Ni have spin, and no charge density wave is looked for, though a contact's free top layer can relax into one. The sheet can shift one thin slab's work function by up to about 0.3 eV.", "caution": "Some of these results are doubtful; see the notes after them.", "definitions": "The electron barrier is the sheet's conduction edge less the Fermi level, and the hole barrier the Fermi level less its valence edge. The spacing is between the two facing planes of atoms. The work of separation parts the two without letting either relax.", "free_sheet": {"structure": "1T", "lattice_A": [3.523, 3.523], "ionisation_energy_eV": 6.964, "electron_affinity_eV": 4.313}, "values": {"electron_barrier_eV": 0.79, "hole_barrier_eV": 1.86, "work_function_of_slab_underside_eV": 3.93, "vacuum_level_change_on_adding_sheet_eV": 1.116, "rigid_work_of_separation_J_per_m2": 0.56, "spacing_between_outer_planes_A": 2.819}, "cells": [{"contact_thickness": "4 planes", "contact_strains": [0.0058, 0.0058], "area_A2": 10.75, "weight": 0.5, "values": {"electron_barrier_eV": 0.814, "hole_barrier_eV": 1.836, "work_function_of_slab_underside_eV": 4.067, "vacuum_level_change_on_adding_sheet_eV": 1.019, "rigid_work_of_separation_J_per_m2": 0.483, "spacing_between_outer_planes_A": 2.892}, "largest_force_eV_per_A": 0.037, "structure_from_learned_potential": {"cell_A": [[3.523, 0.0, 0.0], [-1.762, 3.051, 0.0], [0.0, 0.0, 27.886]], "symbols": ["Pt", "S", "S", "Pb", "Pb", "Pb", "Pb"], "positions_A": [[-1.78, 1.028, 19.629], [-1.781, 3.063, 20.886], [-0.02, 2.046, 18.379], [0.009, -0.008, 15.55], [0.0, 2.034, 12.766], [1.762, 1.017, 9.73], [0.0, 0.0, 7.0]]}, "structure_after_dft": {"cell_A": [[3.523, 0.0, 0.0], [-1.762, 3.051, 0.0], [0.0, 0.0, 27.886]], "symbols": ["Pt", "S", "S", "Pb", "Pb", "Pb", "Pb"], "positions_A": [[-1.774, 1.026, 19.634], [-1.774, 3.06, 20.885], [-0.012, 2.043, 18.373], [0.003, -0.002, 15.481], [0.0, 2.034, 12.788], [1.762, 1.017, 9.712], [0.0, 0.0, 7.045]]}}, {"contact_thickness": "5 planes", "contact_strains": [0.0058, 0.0058], "area_A2": 10.75, "weight": 0.5, "values": {"electron_barrier_eV": 0.766, "hole_barrier_eV": 1.884, "work_function_of_slab_underside_eV": 3.793, "vacuum_level_change_on_adding_sheet_eV": 1.212, "rigid_work_of_separation_J_per_m2": 0.638, "spacing_between_outer_planes_A": 2.745}, "largest_force_eV_per_A": 0.003, "structure_from_learned_potential": {"cell_A": [[3.523, 0.0, 0.0], [-1.762, 3.051, 0.0], [0.0, 0.0, 30.725]], "symbols": ["Pt", "S", "S", "Pb", "Pb", "Pb", "Pb", "Pb"], "positions_A": [[1.87, 1.308, 22.467], [1.868, 3.342, 23.725], [3.632, 2.329, 21.215], [-0.02, -0.048, 18.406], [0.0, 2.034, 15.588], [1.762, 1.017, 12.698], [0.0, 0.0, 9.737], [0.0, 2.034, 7.0]]}, "structure_after_dft": {"cell_A": [[3.523, 0.0, 0.0], [-1.762, 3.051, 0.0], [0.0, 0.0, 30.725]], "symbols": ["Pt", "S", "S", "Pb", "Pb", "Pb", "Pb", "Pb"], "positions_A": [[1.755, 1.022, 22.353], [1.755, 3.056, 23.606], [3.517, 2.039, 21.085], [0.003, 0.0, 18.34], [0.0, 2.034, 15.632], [1.762, 1.017, 12.772], [0.0, 0.0, 9.858], [0.0, 2.034, 7.205]]}}], "notes_on_the_results": {"known_limit": "For monolayer PtS₂ on Pb(111), the barriers depend on where in the sheet its HSE06 edges are lined up. If r²SCAN+rVV10's potential is read at the face that is away from the contact, in place of the innermost atoms, the electron barrier is about 0.10 eV lower, and the hole barrier as much higher, which is 4% of the sheet's gap. Which reading is the better is untested here, so that is an uncertainty, and not a correction. Both come from the same runs of our DFT code, and differ because the contact doesn't shift the potential evenly through the sheet."}, "run_times": ["starting structure from the learned potential PET-MAD, 2 runs (7 to 8 atoms): 14 to 15 s each on 16 vCPUs (Intel Xeon).", "r²SCAN+rVV10 relaxation in our DFT code, 2 runs (7 to 8 atoms): 37 to 66 s each on 16 vCPUs (AMD EPYC, Intel Xeon).", "r²SCAN+rVV10 single point in our DFT code, 2 runs (7 to 8 atoms): 24 to 37 s each on 16 vCPUs (AMD EPYC, Intel Xeon).", "r²SCAN+rVV10 single points on the whole and its two parts in our DFT code (7 atoms): 18 s on 16 vCPUs (Intel Xeon).", "r²SCAN+rVV10 single points on the whole and its two parts in our DFT code (8 atoms): 23 s on 16 vCPUs (AMD EPYC)."]}